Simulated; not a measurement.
{"formula": "Mn3Sn", "space_group": "P6_3/mmc", "property": "relaxed structure and ground state", "method": {"name": "BLYP", "program": "dft", "in_general": "The crystal is relaxed with density functional theory in a plane-wave PAW code, using BLYP, a GGA functional, with spin. DFT starts from a learned potential's guess (PET-MAD or PET-OMat) where that lies near the starting structure, and from the starting structure too where the guess goes far. A few collinear magnetic orders are tried wherever a moment survives, and the relaxation keeps the starting symmetry unless such an order lowers it. All this is at 0 K, for perfectly ordered crystals, without zero-point energy, spin–orbit coupling, a Hubbard U or long-range dispersion forces.", "caveats": ["Real crystals have a little extra Mn on the Sn sites. This is the ideal Mn₃Sn."]}, "caution": "Some of these results are doubtful; see the notes after them.", "structure": {"cell": {"a": 5.684, "c": 4.418}, "sites": [["Mn", "6h", 0.8494, 0.6988, 0.25], ["Sn", "2c", "1/3", "2/3", 0.25]], "relaxed_in": "BLYP", "starting_structure": "a measured one from the Crystallography Open Database", "before_relaxation": {"space_group": "P6_3/mmc", "cell": {"a": 5.67, "c": 4.53}, "sites": [["Mn", "6h", 0.833, 0.666, 0.25], ["Sn", "2c", "1/3", "2/3", 0.25]]}}, "values": {"volume_Å3_per_atom": 15.45, "density_g_per_cm3": 7.62, "formation_energy_eV_per_atom": 0.226, "band_gap_eV": 0.0, "magnetic_order": "ferrimagnetic", "net_spin_moment_μB_per_formula_unit": 2.12, "largest_atomic_spin_moment_μB": 2.86}, "measured": ["Measured at an unlisted temperature: a = 5.670 Å and c = 4.530 Å (Transactions of the Metallurgical Society of AIME 242, 1661, 1968; COD 1522909). The relaxed volume is 2.0% smaller. In the measured cell, the relaxed fractional coordinates put every atom within 0.17 Å of its measured place."], "notes_on_the_results": {"notes": ["Relaxed Mn₃Sn: space group P6_3/mmc, 8 atoms in the primitive cell, 15.45 Å³ per atom, 7.62 g/cm³", "Neighbours: Mn has 8 Mn (2 at 2.57, 4 at 2.66 and 2 at 3.12 Å) and 4 Sn at 2.85 Å [anticuboctahedron]. Sn has 12 Mn at 2.85 Å [anticuboctahedron]. The shortest Sn–Sn distance is 3.96 Å.", "DFT ends in this structure both from the starting structure and from a learned potential's guess.", "Formation energy: 0.226 eV per atom, from α-Mn (space group I-43m, taken as ferrimagnetic, unlike the real metal) and grey Sn (space group Fd-3m).", "Magnetism: undecided, since the lowest states are too close to rank with confidence. One has opposed spins and no net moment, and the results here are for another, which is ferrimagnetic, with a net moment of 2.12 μB per formula unit (μ₀M = 0.400 T). Spins are opposed in 2/3 of the Mn–Mn pairs at 2.57 Å and in 2/3 at 2.66 Å. The moments within atomic spheres, whose radii are about 0.4 of each atom's shortest bond and so grow with it, are Mn 2.46 and −2.86; Sn −0.04 μB.", "This is the lowest state found from 28 collinear starts. On one structure close to the final one, rougher runs with fewer k-points give the states these energies in meV per Mn, by the share of Mn–Mn pairs that are opposed: none at 2.57 Å, all at 2.66 Å, 2/3 at 3.12 Å and all at 3.70 Å, −82; this order (2/3 at 2.57 Å, 2/3 at 2.66 Å, 2/3 at 3.12 Å and none at 3.70 Å), −76; none at 2.57 Å, all at 2.66 Å, none at 3.12 Å and all at 3.70 Å, −48; 2/3 at 2.57 Å, 2/3 at 2.66 Å, 2/3 at 3.12 Å and 1/3 at 3.70 Å, −46; parallel (2.0 μB on Mn), 0. With each relaxed and with the full k-points, this state lies 56 meV per Mn below parallel spins. The list leaves out further states, from −39 up.", "By our own fit to the orders' energies, the couplings compete. So a non-collinear order, which this search leaves out, is likely to be lower.", "This order strains the crystal by up to 1.0% and shifts atoms by up to 0.09 Å, which is averaged out in the structure above.", "Band gap (BLYP): none, so it is a metal. The density of states at the Fermi level, averaged over about 0.1 eV, is 0.90 per eV per atom. Its spin polarisation is 28%, in favour of the minority spin."], "on_the_method": {"caveats": ["Its ground state is ferrimagnetic by opposed spins, unequal in size or number, on sites that are all alike in the starting structure."]}}, "run_times": {"this_calculation": ["BLYP single point, 63 runs: from 8 s (8 atoms, 80 k-points, spin-polarised) to 3.2 min (16 atoms, 144 k-points, spin-polarised, light settings) on 4 vCPUs (Intel Xeon), summing to 67 min.", "BLYP single point, 6 runs (spin-polarised): from 37 s (8 atoms, 1,200 k-points) to 1.9 min (16 atoms, 360 k-points) on 16 vCPUs (Intel Xeon), summing to 7.1 min.", "BLYP relaxation, 6 runs (8 atoms, spin-polarised): from 43 s (150 k-points, 5 steps) to 4.8 min (441 k-points, 7 steps) on 4 vCPUs (Intel Xeon), summing to 15 min.", "BLYP relaxation, 7 runs (spin-polarised): from 51 s (8 atoms, 392 k-points, 7 steps) to 5.8 min (16 atoms, 150 k-points, 7 steps) on 16 vCPUs (Intel Xeon), summing to 23 min.", "BLYP single point with band energies (8 atoms, 1,200 k-points, bands at 314 k-points, spin-polarised): 27 s on 16 vCPUs (AMD EPYC).", "Together these used 14 vCPU-hours."]}}